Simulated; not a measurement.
{"formula": "Cu2SiS3", "space_group": "Cc", "property": "phonon spectrum", "method": {"name": "harmonic phonons by finite displacements in r²SCAN", "program": "The DFT code for the forces and phonopy 4.13 for the interpolation, with our own scripts for the force constants and sums", "known_error": "In our tests of r²SCAN on insulators without moments, the highest optical frequency at Γ, without any longitudinal shift, was typically 1.3% from the measured one (91 crystals) and the entropy at 298 K 1.2% (62), with nine in ten within about 6 and 4%, but one soft polar mode was 30% too low."}, "notes": ["The force constants are from frozen waves at 6 distinct wavevectors, on a superlattice that is at least 12 Å across.", "The LO–TO splitting is from Born charges and ε∞ found by perturbation theory with r²SCAN.", "The optical frequencies at Γ are without the shift of the longitudinal modes.", "The sums over the modes are given whether or not the crystal survives to each temperature, and leave out anharmonicity and thermal expansion.", "An instability between the calculated wavevectors could be missed, as could a weak one to a uniform strain.", "The Debye temperature is that of a Debye spectrum with the same mean frequency, and can lie far from the usual one, which rests on the sound waves.", "The dispersion's lines are in the reciprocal axes of the conventional cell, and run from Γ up to the wave that doubles the primitive cell. A point with * is interpolated, which is least sure for the lowest branches, and can make a real mode imaginary. At ζ = 0 the longitudinal modes have their shift for that direction.", "Wavevectors q are in the reciprocal axes of the conventional cell. After ≡ comes the shortest equivalent one.", "The remaining notes are on the crystal's structure and ground state.", "r²SCAN puts Cu's and Ag's filled d levels too high, so such a compound's gap is typically 0.6 to 1.1 eV too narrow, and can close."], "values": {"has_imaginary_modes": false, "highest_frequency_cm-1": 581, "optical_frequencies_at_gamma_cm-1": [70, 72, 74, 83, 92, 96, 112, 116, 122, 151, 165, 174, 191, 208, 241, 260, 260, 275, 277, 286, 291, 302, 308, 312, 331, 351, 358, 383, 427, 475, 501, 553, 553], "highest_longitudinal_frequency_at_gamma_cm-1": 581, "frequencies_at_zone_boundary_cm-1": {"q = (0, 0, 1/2)": [57, 57, 62, 62, 80, 80, 94, 94, 112, 112, 120, 120, 173, 173, 182, 182, 215, 215, 260, 260, 279, 279, 291, 291, 300, 300, 315, 315, 358, 358, 415, 415, 499, 499, 552, 552], "q = (1, 0, 0) ≡ (0, 1, 0)": [58, 62, 69, 72, 77, 79, 83, 89, 97, 113, 119, 133, 154, 173, 176, 193, 218, 239, 249, 260, 266, 277, 288, 292, 299, 299, 317, 320, 358, 361, 383, 422, 495, 507, 557, 573], "q = (1/2, 1/2, 0)": [65, 68, 77, 78, 79, 87, 88, 91, 103, 108, 127, 128, 152, 178, 186, 200, 217, 241, 244, 252, 273, 281, 287, 293, 302, 303, 314, 319, 341, 354, 384, 423, 481, 511, 561, 575], "q = (1/2, 1/2, 1/2)": [68, 70, 74, 76, 78, 82, 87, 90, 100, 109, 118, 123, 179, 179, 186, 188, 220, 222, 249, 253, 271, 278, 281, 288, 298, 306, 315, 317, 356, 359, 405, 407, 500, 502, 562, 572], "q = (1, 0, 1/2) ≡ (0, 1, 1/2)": [70, 70, 77, 77, 82, 82, 94, 94, 107, 107, 125, 125, 181, 181, 185, 185, 221, 221, 254, 254, 278, 278, 293, 293, 297, 297, 307, 307, 353, 353, 408, 408, 504, 504, 559, 559]}, "dispersion_cm-1": {"(ζ, 0, 0)": {"ζ = 0": [0, 0, 0, 70, 72, 74, 83, 92, 96, 112, 116, 122, 151, 167, 174, 191, 209, 241, 260, 261, 276, 277, 286, 291, 302, 308, 313, 331, 352, 358, 383, 427, 475, 504, 553, 579], "ζ = 1/2*": [60, 64, 73, 78, 81, 83, 89, 91, 101, 112, 128, 128, 152, 180, 186, 200, 216, 242, 248, 250, 271, 281, 286, 295, 299, 305, 314, 319, 341, 354, 384, 422, 481, 510, 561, 575], "ζ = 1": [58, 62, 69, 72, 77, 79, 83, 89, 97, 113, 119, 133, 154, 173, 176, 193, 218, 239, 249, 260, 266, 277, 288, 292, 299, 299, 317, 320, 358, 361, 383, 422, 495, 507, 557, 573]}, "(0, ζ, 0)": {"ζ = 0": [0, 0, 0, 70, 72, 74, 83, 92, 96, 112, 116, 122, 151, 165, 175, 191, 208, 241, 261, 261, 275, 277, 288, 291, 302, 311, 312, 332, 351, 360, 383, 429, 494, 501, 553, 562], "ζ = 1/2*": [36, 51, 70, 73, 78, 82, 85, 87, 93, 106, 116, 122, 151, 168, 177, 193, 213, 240, 251, 262, 273, 276, 288, 296, 299, 302, 314, 327, 356, 360, 383, 425, 493, 505, 555, 567], "ζ = 1": [58, 62, 69, 72, 77, 79, 83, 89, 97, 113, 119, 133, 154, 173, 176, 193, 218, 239, 249, 260, 266, 277, 288, 292, 299, 299, 317, 320, 358, 361, 383, 422, 495, 507, 557, 573]}, "(0, 0, ζ)": {"ζ = 0": [0, 0, 0, 70, 72, 74, 83, 92, 96, 112, 116, 122, 151, 165, 174, 191, 208, 241, 260, 261, 276, 281, 286, 293, 302, 308, 313, 331, 353, 358, 414, 427, 475, 508, 553, 553], "ζ = 1/4*": [36, 37, 67, 70, 75, 78, 81, 93, 100, 114, 114, 123, 157, 169, 177, 187, 206, 237, 257, 260, 277, 280, 284, 298, 301, 306, 312, 322, 355, 358, 413, 422, 485, 506, 552, 553], "ζ = 1/2": [57, 57, 62, 62, 80, 80, 94, 94, 112, 112, 120, 120, 173, 173, 182, 182, 215, 215, 260, 260, 279, 279, 291, 291, 300, 300, 315, 315, 358, 358, 415, 415, 499, 499, 552, 552]}}, "density_of_states": {"bin_width_cm-1": 40, "percent_of_modes": [0, 13, 16, 6, 10, 5, 11, 17, 6, 2, 4, 0, 5, 2, 3]}, "mean_frequency_cm-1": 243, "mean_frequency_by_element_cm-1": {"Cu": 118, "Si": 364, "S": 286}, "debye_temperature_of_the_mean_frequency_K": 466, "widest_gap_cm-1": 46, "branch_groups": [{"branches": 12, "range_cm-1": [0, 133], "kinetic_energy_percent": {"Cu": 80, "S": 16}}, {"branches": 16, "range_cm-1": [151, 332], "kinetic_energy_percent": {"S": 73, "Cu": 15, "Si": 12}}, {"branches": 2, "range_cm-1": [340, 361], "kinetic_energy_percent": {"S": 90}}, {"branches": 2, "range_cm-1": [383, 429], "kinetic_energy_percent": {"S": 50, "Si": 49}}, {"branches": 2, "range_cm-1": [475, 512], "kinetic_energy_percent": {"Si": 56, "S": 44}}, {"branches": 2, "range_cm-1": [552, 581], "kinetic_energy_percent": {"Si": 63, "S": 37}}], "zero_point_energy_meV_per_atom": 45.2, "vibrational_free_energy_meV_per_atom": {"50 K": 45, "100 K": 42, "200 K": 27, "298 K": 2, "600 K": -112, "1000 K": -323}, "vibrational_entropy_J_per_K_mol_atoms": {"50 K": 2.9, "100 K": 8.9, "200 K": 19.7, "298 K": 27.8, "600 K": 44.0, "1000 K": 56.4}, "isochoric_heat_capacity_J_per_K_mol_atoms": {"50 K": 5.7, "100 K": 11.9, "200 K": 18.9, "298 K": 21.7, "600 K": 24.0, "1000 K": 24.6}, "isochoric_specific_heat_at_298_K_J_per_g_K": 0.518, "mean_on_site_force_constant_N_per_m": {"Cu": 68, "Si": 263, "S": 179}, "rms_displacement_along_one_axis_at_298_K_Å": {"Cu": 0.119, "Si": 0.082, "S": 0.088}, "rms_displacement_along_one_axis_at_0_K_Å": {"Cu": 0.053, "Si": 0.048, "S": 0.049}, "rms_displacement_by_axis_at_298_K_Å": {"Cu": {"a": 0.123, "b": 0.117, "c": 0.118}, "Si": {"a": 0.081, "b": 0.082, "c": 0.082}, "S": {"a": 0.087, "b": 0.087, "c": 0.09}}}, "structure": {"cell": {"a": 6.308, "b": 11.103, "c": 6.288, "beta": 108.32}, "sites": [["Cu", "4a", 0, 0.0875, 0], ["Cu", "4a", 0, 0.2549, 0.4969], ["Si", "4a", 0.0215, 0.4152, 0.0197], ["S", "4a", 0.3716, 0.4158, 0.1168], ["S", "4a", 0.3821, 0.2387, 0.6171], ["S", "4a", 0.387, 0.0758, 0.1442]], "relaxed_in": "r²SCAN", "starting_structure": "a calculated one from the Materials Project"}, "ground_state": {"method": "r²SCAN", "program": "dft", "energy_above_hull_meV_per_atom": 6, "magnetic_order": "none"}, "notes_on_the_results": {"notes": ["The zone's boundary is listed only where a wave doubles the cell. The softest mode there has 69% of its kinetic energy on Cu and 26% on S. Cu moves furthest."]}, "run_times": {"this_property": ["r²SCAN single point, 37 runs (12 atoms, 128 k-points): 24 to 38 s each on 4 vCPUs (AMD EPYC), summing to 17 min.", "r²SCAN single point, 126 runs (24 atoms, 64 k-points): 15 to 31 s each on 16 vCPUs (AMD EPYC), summing to 44 min.", "r²SCAN DFPT permittivity and Born charges with their ground state (12 atoms, 80 k-points, further k-points of its own for the field's response): 5 s on one H100 GPU.", "phonopy, phonon spectrum and thermal properties from given force constants (12 atoms): 5 s on 4 vCPUs (AMD EPYC).", "phonopy, phonon density of states from given force constants (12 atoms): 3 s on 4 vCPUs (AMD EPYC).", "phonopy, phonon dispersion from given force constants (12 atoms): 2 s on 4 vCPUs (AMD EPYC).", "Together these used 13 vCPU-hours and 5 s of an H100."]}}